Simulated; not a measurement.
{"formula": "NiPt4Zn3", "space_group": "I4/mmm", "property": "electric field gradients and quadrupole couplings", "method": {"name": "r²SCAN", "program": "our DFT code", "known_error": "These runs use our DFT code's usual PAW data, as the ground state did."}, "notes": ["The gradients are for atoms at rest. Vzz is the tensor's principal value of largest size. A coupling is the size of eQVzz/h, for the isotope's tabulated quadrupole moment Q (Stone, IAEA, INDC(NDS)-0833, 2021). A site's number counts its element's sites in the structure's order.", "Spin–orbit coupling is left out, which can move the gradients at and beside Pt. In our tests it moved some heavy elements' by next to nothing, and Bi's in Bi₂Se₃ by over half.", "We haven't compared a gradient at Pt with measurement, so the known error doesn't cover it.", "The gradients are those of the magnetic state, whose order, uneven filling of the orbitals or slight distortion can give a site a gradient or an asymmetry that the structure's symmetry forbids. Where it makes a site's atoms differ, the largest is given. An NQR line leaves out the hyperfine field of that order, which would split it.", "The remaining notes are on the crystal's structure and ground state.", "r²SCAN can give a metal moments that are too large, or that the real one lacks, and can choose the wrong order."], "caution": "Some of these results are doubtful; see the notes after them.", "structure": {"cell": {"a": 3.992, "c": 13.947}, "sites": [["Ni", "2a", 0, 0, 0], ["Pt", "8g", 0, 0.5, 0.1237], ["Zn", "2b", 0, 0, 0.5], ["Zn", "4e", 0, 0, 0.2504]], "relaxed_in": "r²SCAN", "starting_structure": "a calculated one from the Alexandria database"}, "values": {"sites": {"Ni": {"Vzz_1e21_V_per_m2": 6.48, "asymmetry": 0.25, "isotope": "61Ni", "quadrupole_coupling_size_MHz": 25.4, "highest_NQR_line_MHz": 12.8}, "Pt": {"Vzz_1e21_V_per_m2": 15.9, "asymmetry": 0.28, "Vzz_axis": "along c"}, "Zn1": {"Vzz_1e21_V_per_m2": -1.53, "asymmetry": 0.0, "isotope": "67Zn", "quadrupole_coupling_size_MHz": 4.51, "highest_NQR_line_MHz": 1.35}, "Zn2": {"Vzz_1e21_V_per_m2": -2.48, "asymmetry": 0.02, "isotope": "67Zn", "quadrupole_coupling_size_MHz": 7.32, "highest_NQR_line_MHz": 2.2}}}, "ground_state": {"method": "r²SCAN", "program": "our DFT code", "energy_above_hull_meV_per_atom": 4, "magnetic_order": "antiferromagnetic", "kind_of_order_is_decided_in_this_method": false}, "notes_on_the_results": {"notes": ["By Löwdin's projections in our DFT code, Pt's d orbitals hold 9.25 electrons, and dxy + dx²−y² − (dxz + dyz)/2 − dz² is −0.09, with z along the axis of Vzz. These counts move charge from anions to cations, so they compare only between sites with like neighbours, and to about 0.03 electron. A positive imbalance makes Vzz more positive, but uneven p orbitals, which aren't counted, often outweigh it.", "The gradient at Pt is what is left of large parts that cancel.", "The gradient at Ni is less sure than the known error says. In our repeats of gradients over 0.3 × 10²¹ V/m² that passed our other checks, our DFT code's and VASP's sizes differed by over a quarter at 17 of 48 sites of Ni, against 4% of the sites of most other elements.", "At Ni, Zn1 and Zn2, a coarser mesh of k-points may change the gradient by up to a quarter, or by 0.04 × 10²¹ V/m² where it is small.", "The remaining notes are on the crystal's structure and ground state.", "The magnetic order is undecided, since the lowest states are too close to rank with confidence."]}, "run_times": {"this_property": ["Our DFT code, r²SCAN single point with electric field gradients (16 atoms, 900 k-points, spin-polarised): 2.7 min on 16 vCPUs (Intel Xeon).", "Our DFT code, r²SCAN single point with electric field gradients on a coarser k-mesh as a check (16 atoms, 420 k-points, spin-polarised): 56 s on 16 vCPUs (Intel Xeon).", "Our DFT code, r²SCAN single point (16 atoms, 400 k-points, spin-polarised): 78 s on 16 vCPUs (AMD EPYC).", "Together these used 79 vCPU-minutes."]}}